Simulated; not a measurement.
{"formula": "Ni6Cu5Sb", "space_group": "P2/m", "property": "Bader charges", "method": {"name": "r²SCAN, with Bader's analysis of the density", "program": "our DFT code", "known_error": "In our tests on over 100 crystals, our DFT code's and VASP's mean charges of an element differed by 0.01 e in the median, and by about 0.3 e at most, in perchlorates, where our DFT code's match a calculation with all the electrons."}, "notes": ["A Bader charge is not an oxidation state: in a salt it's usually smaller, and in an alloy it also counts how the atoms share the space.", "Our own script averages the atoms' charges, and gives any maximum of the density on a bond between two like atoms of a non-metal or metalloid to those atoms.", "Electrons between the atoms, as in an electride, count as an atom's unless the density has a maximum there.", "The values leave out spin–orbit coupling."], "values": {"mean_charges_e": {"Ni": -0.08, "Cu": 0.03, "Sb": 0.33}, "mean_basin_volumes_Å3": {"Ni": 11.3, "Cu": 11.0, "Sb": 15.8}}, "structure": {"cell": {"a": 4.254, "b": 5.266, "c": 6.226, "beta": 95.69}, "sites": [["Ni", "2i", 0, 0.2414, 0], ["Ni", "4o", 0.3404, 0.2442, 0.662], ["Cu", "1d", 0.5, 0, 0], ["Cu", "2m", 0.1584, 0, 0.3347], ["Cu", "2n", 0.1562, 0.5, 0.3432], ["Sb", "1e", 0.5, 0.5, 0]], "relaxed_in": "r²SCAN", "starting_structure": "a calculated one from the Alexandria database"}, "ground_state": {"method": "r²SCAN", "program": "our DFT code", "energy_above_hull_meV_per_atom": 61, "magnetic_order": "none"}, "run_times": {"this_property": ["Our DFT code, r²SCAN single point with Bader charges (12 atoms, 648 k-points): 46 s on 16 vCPUs (Intel Xeon)."]}}